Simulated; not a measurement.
{"formula": "Mn8Co2C", "space_group": "Pmmm", "property": "magnetocrystalline anisotropy and orbital moments", "method": {"name": "r²SCAN with spin–orbit coupling, in the projected form, by second variation, summed by tetrahedra", "program": "dft", "known_error": "On 20 ferromagnetic metals in our tests, given their measured structures and orders, it had the measured easy direction for 16 and the anisotropy constant within a factor of two for 10, but another order can reverse its sign. r²SCAN has no unique form for spins that can tilt. On 60 random magnets with small cells, in the DFT code but with smearing, older PAW data and coarser k-meshes, the spin–orbit part in its multicollinear form, which we trust less, differed from the projected form's by a median of 21%, and had the other sign for 6. In the projected form, second variation came within 10% of self-consistent runs for 56 of the 58 of those that had both."}, "notes": ["These values belong to the calculated collinear order, which may well not be the real one, and another order would have others.", "The remaining notes are on the crystal's structure and ground state.", "r²SCAN puts the magnetic metals Cr, Fe and Co too low in energy beside many of their compounds, so one that has been made can seem unstable, most of all where that element is among its competing phases.", "r²SCAN can give a metal moments that are too large, or that the real one lacks, and can choose the wrong order.", "r²SCAN's large moments on Mn made several metals' volumes over 5% too large in our tests."], "structure": {"cell": {"a": 3.072, "b": 4.082, "c": 10.707}, "sites": [["Mn", "1a", 0, 0, 0], ["Mn", "1f", 0.5, 0.5, 0], ["Mn", "2q", 0, 0, 0.3777], ["Mn", "2r", 0, 0.5, 0.1914], ["Mn", "2t", 0.5, 0.5, 0.3818], ["Co", "2s", 0.5, 0, 0.1897], ["C", "1d", 0.5, 0, 0.5]], "relaxed_in": "r²SCAN", "starting_structure": "a calculated one from the Alexandria database"}, "values": {"anisotropy_constant_MJ_per_m3": 0.53, "anisotropy_energy_meV_per_magnetic_atom": 0.044, "easy_axis": "a", "hard_axis": "c", "direction_is_clear_of_the_k_point_error": true, "orbital_moments_μB": {"spins along a": {"Mn2": 0.01, "Mn1": 0.01, "Mn4": 0.011, "Mn5": 0.008, "Mn3": 0.014, "Co": 0.053}, "spins along b": {"Mn2": 0.01, "Mn1": 0.015, "Mn4": 0.005, "Mn5": 0.009, "Mn3": 0.006, "Co": 0.053}}}, "ground_state": {"method": "r²SCAN", "program": "dft", "energy_above_hull_meV_per_atom": 158, "magnetic_order": "antiferromagnetic"}, "notes_on_the_results": {"notes": ["In the calculated order, spins are opposed in all of the Mn5–Mn5 pairs at 2.53 Å and in none of the Co–Mn3 pairs at 2.53 Å. An element's sites are numbered as they come in the structure. The real crystal's pattern can be another.", "Spin–orbit coupling is added to the collinear state by second variation. In r²SCAN the spin moments within atomic spheres are Mn2 ±3.47, Mn1 ±3.42, Mn4 ±3.40, Mn5 ±3.59, Mn3 ±2.41, Co ±1.60 μB. The magnetic atoms are taken to be those of Mn2, Mn1, Mn4, Mn5, Mn3 and Co.", "The easiest direction is a. Spins along b cost 0.044 meV per magnetic atom more, and along c, the hardest, 0.091. The barrier between the first two is K = 0.53 MJ/m³, to within about 0.03 from the k-points and how they are summed.", "In meV per magnetic atom, the energy along b less that along a is made of +0.0218 from spin–orbit coupling in second variation with smearing, +0.0050 from removing the smearing and +0.0175 from the dipolar fields between the atoms (without a sample's shape). Half the change in each element's spin–orbit energy is Mn −0.0001, Co +0.0214, C +0.0001. That splits what two elements cause together equally between them, and would add up to the first part if second order were exact.", "Orbital moments are means over a site's atoms, projected on orthogonalised (Löwdin) atomic orbitals, in second variation, and positive where parallel to the atom's spin.", "The dipolar part is summed over the spin density of the run without spin–orbit coupling. It leaves out each atom's field on itself, taking an atom to be all the points that lie nearest to it. With touching spheres as the atoms, it would be +0.0158 meV per magnetic atom, in place of +0.0175.", "In its projected form, r²SCAN sees the spin density only along the direction that is being tested, so a tilt of the spins away from that direction has no exchange field.", "The finest k-mesh has 1,600 points. The directions' energies are summed on it by tetrahedra, which have no smearing but converge more slowly with the k-mesh. The density, the spin and orbital moments and the elements' shares have a Gaussian smearing of 0.1 eV. The PAW data and the cutoff, of 561 eV, are the defaults of the DFT code.", "The anisotropy is for 0 K, and includes the dipolar energy. We haven't tested the orbital moments against measurements. The anisotropy belongs to the distorted crystal, and can be quite different in space group P4/mmm, with which the relaxation began.", "The remaining notes are on the crystal's structure and ground state.", "The crystal's relaxation began in space group P4/mmm with 11 atoms in the primitive cell, and didn't keep that symmetry."]}, "run_times": {"this_property": ["r²SCAN single point (22 atoms, 200 k-points, spin-polarised): 1.7 min on 8 vCPUs (Intel Xeon).", "NumPy and SciPy, dipolar sum over the spin density: 13 s on 8 vCPUs (Intel Xeon).", "r²SCAN single point with force-theorem magnetic anisotropy, continued from the converged state (22 atoms, 200 k-points, 1,600-point k-mesh for the non-self-consistent bands, spin-polarised): 13 min on 8 vCPUs (Intel Xeon).", "Together these used 1.9 vCPU-hours."]}}